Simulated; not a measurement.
{"title": "On α-AlF₃(11-20), one Al atom takes 1 PMe₃", "sort": "ligand addition", "process": "A model of a step in thermal atomic layer etching. Materials and reagents are varied systematically, so this pair needn't be a known or workable etch.", "surface": "α-AlF₃(11-20). The reacting atom is one of the top Al atoms, chosen for its low coordination. It starts with 5 F as neighbours, of which 1 F is terminal.", "notation": "Each energy is that of its equation's right side less the left, so it's negative where energy is released. What isn't in square brackets is a gas. PMe₃ is trimethylphosphine.", "series": [{"series": "On fluorides and fluorinated surfaces, a metal atom takes 1 PMe₃", "what_changes": "the surface", "here": "α-AlF₃(11-20)"}, {"series": "On surfaces of AlF₃, a metal atom takes 1 PMe₃", "what_changes": "the face or the site", "here": "α-AlF₃(11-20)"}, {"series": "On α-AlF₃(11-20), one Al atom takes 1 of a neutral base", "what_changes": "the ligand", "here": "PMe₃"}, {"series": "On α-AlF₃(11-20), one Al atom takes one PMe₃ after another", "what_changes": "their number", "here": 1}], "method": {"slab": "The slab was cut from the crystal, at r²SCAN+rVV10's lattice, as a stoichiometric and nonpolar one whose ending the learned potential PET-MAD chose. Both its sides were relaxed in r²SCAN+rVV10 before its lowest atoms were held. For this record DFT relaxed all but the 20 held atoms of the slab's 128 (Al₃₂F₉₆), in a periodic cell of 11.85 by 12.49 Å at 69° (1.39 nm²) that is 30 Å high.", "dft": "Plane-wave PAW DFT in our DFT code, with a cutoff of 570 eV (around which the plane waves fade out), the Γ point alone, Gaussian smearing of 0.02 eV and a dipole correction. Each gas is one molecule in a box, at the same cutoff. Structures were converged on r²SCAN+rVV10's own forces, to 0.03 eV/Å unless a doubt says otherwise, by our optimiser, in which a learned potential only chooses the next point. Each energy is then a single point with a search for lower electronic states, magnetic ones included. The values in HSE06-D3(BJ), rev-vdW-DF2, RPBE and ωB97M-V are such single points on r²SCAN+rVV10's structures, and not those methods' own minima or saddles. RPBE has no dispersion term, so can put a state that dispersion binds, as it does a large adsorbed molecule, far too high. The values on a finer k-mesh are single points on the same structures.", "search": "Each changed surface was searched with the potential PET-MAD-S 1.6, learned from r²SCAN without spin, with D3(BJ) added, in 144 to 480 relaxations from random starts, short hot dynamics, ligands placed anew and hops of anions. Only forms in which every ligand is whole and bonded to the reacting atom, and no other metal atom has moved by over 1.6 Å, were counted. Those counts include a deeper search, from new starts and with more moves of anions, for the surface without its Al atom and 3 F. The vacancy was also searched without the limit on moves. Molecules' shapes and spins were searched with the learned potential OrbMol-v2. DFT relaxed the lowest one or few of each, and its own lowest is given. A lower form may exist.", "crystal": "The bulk crystal is AlF₃ in the space group R-3c, relaxed in r²SCAN+rVV10, with a 5×5×5 mesh of k-points."}, "known_errors": ["This sort of step hasn't been checked against measurements on surfaces.", "A search with twice the effort and another seed led DFT to a form of one of the changed surfaces over 0.1 eV lower in 11 of 46 repeated cases (by up to 1.33 eV). Those repeats were made without any deeper search. On halides, slabs with 1.5 to 2.1 times the atoms changed 12 cases' energies by 0.076 eV on average (2.1% of their mean size), and by at most 0.22. VASP, on the same structures and where it found the same total moments, changed 26 cases' energies by 0.035 eV on average (1.3% of their mean size), and by at most 0.18. A finer k-mesh changed 24 cases' energies by 0.007 eV on average (0.2% of their mean size), and by at most 0.08.", "With two or more ligands on the atom, one search alone can miss a far lower form. ", "Molecules and crystals passed our check of the changes between like cases, against measured or tabulated enthalpies, which include the vibrations that these energies lack. r²SCAN+rVV10's mean errors, with their shares of the enthalpies' mean size, were 0.17 eV (5%) for 19 sublimations of halides, 0.10 eV (9%) for 13 gaseous dimers and adducts, 0.31 eV (33%) for 9 gas reactions that each exchange two to four F for Cl (half of it from InF₃ alone) and 0.33 eV (35%) for 4 reactions that form gaseous acetylacetonates. In the first two groups its values mostly lie above the enthalpies. On r²SCAN+rVV10's structures the four shares were 4, 8, 50 and 52% in HSE06-D3(BJ); 11, 10, 39 and 46% in rev-vdW-DF2; 43, 42, 41 and 53% in RPBE; 4, 5, 35 and 24% in ωB97M-V.", "Energies are electronic ones, extrapolated to no smearing, with no zero-point, thermal or entropy terms and no spin–orbit coupling. They hold for this slab and coverage, and the slab's size wasn't varied for this case.", "These are differences between minima. No barrier was calculated, nor any decomposition of the ligands, and each gas is the one written molecule, though some would condense or form larger ones."], "values": [{"quantity": "energy to take up the last ligand", "definition": "[the starting surface] + PMe₃ → [the surface with 1 PMe₃ on its Al atom]", "eV": {"r²SCAN+rVV10": -1.8, "HSE06-D3(BJ)": -1.79, "rev-vdW-DF2": -1.57, "RPBE": -0.74, "ωB97M-V": -1.7, "r²SCAN+rVV10 on a finer k-mesh": -1.8}, "agreement": "The 4 methods with dispersion agree on the sign, and span 0.23 eV, or 13% of r²SCAN+rVV10's value. RPBE, without dispersion, has the same sign as r²SCAN+rVV10."}, {"quantity": "energy for the atom to leave with its ligands", "definition": "[the surface with 1 PMe₃ on its Al atom] → [the surface without its Al atom and 3 F] + AlF₃(PMe₃)", "eV": {"r²SCAN+rVV10": 4.4, "HSE06-D3(BJ)": 4.03, "rev-vdW-DF2": 3.58, "RPBE": 1.67, "ωB97M-V": 4.22, "r²SCAN+rVV10 on a finer k-mesh": 4.4}, "agreement": "The 4 methods with dispersion agree on the sign, and span 0.82 eV, or 19% of r²SCAN+rVV10's value. RPBE, without dispersion, has the same sign as r²SCAN+rVV10."}, {"quantity": "energy for the atom to leave as its plain halide", "definition": "[the starting surface] → [the surface without its Al atom and 3 F] + AlF₃", "eV": {"r²SCAN+rVV10": 4.28, "HSE06-D3(BJ)": 3.91, "rev-vdW-DF2": 3.52, "RPBE": 2.24, "ωB97M-V": 4.06, "r²SCAN+rVV10 on a finer k-mesh": 4.28}, "agreement": "The 4 methods with dispersion agree on the sign, and span 0.76 eV, or 18% of r²SCAN+rVV10's value. RPBE, without dispersion, has the same sign as r²SCAN+rVV10."}, {"quantity": "energy of the whole removal from this site", "definition": "[the starting surface] + PMe₃ → [the surface without its Al atom and 3 F] + AlF₃(PMe₃)", "eV": {"r²SCAN+rVV10": 2.6, "HSE06-D3(BJ)": 2.24, "rev-vdW-DF2": 2.02, "RPBE": 0.92, "ωB97M-V": 2.53, "r²SCAN+rVV10 on a finer k-mesh": 2.6}, "agreement": "The 4 methods with dispersion agree on the sign, and span 0.58 eV, or 22% of r²SCAN+rVV10's value. RPBE, without dispersion, has the same sign as r²SCAN+rVV10."}, {"quantity": "energy of the vacancy's healing", "definition": "[the surface without its Al atom and 3 F] → [the surface without its Al atom and 3 F, with its other metal atoms free to change sites]", "eV": {"HSE06-D3(BJ)": -0.85, "rev-vdW-DF2": -0.84, "RPBE": -0.67, "ωB97M-V": -0.92}}, {"quantity": "energy of the whole removal from the bulk crystal", "definition": "[one Al atom's share of the bulk crystal] + PMe₃ → AlF₃(PMe₃)", "eV": {"r²SCAN+rVV10": 1.75, "HSE06-D3(BJ)": 1.47, "rev-vdW-DF2": 1.33, "RPBE": 0.5, "ωB97M-V": 1.72}, "agreement": "The 4 methods with dispersion agree on the sign, and span 0.42 eV, or 24% of r²SCAN+rVV10's value. RPBE, without dispersion, has the same sign as r²SCAN+rVV10."}], "notes": ["The energies of leaving and removal are to the vacancy at the atom's own site. Adding the energy of healing gives them once its neighbours have moved."], "states": {"about": "All of these are r²SCAN+rVV10's, unless a key names another method. An atom's number is its place in the cell, and a bonded neighbour is any atom within about 1.3 times the sum of the covalent radii. A slab's gap and edges are those of the whole thin slab at its k-points, surface states and underside included, so they aren't the material's own. Where a molecule has no bound empty level, its LUMO is a state of its box. The dipole is the whole cell's, and is positive where its positive end is on top. Numbers differ from state to state. Positions are those of the reacting atom, its ligands and their bonded neighbours, or of the atoms around a vacancy, with the vacuum along +z.", "each": [{"state": "the starting surface", "formula": "Al₃₂F₉₆", "bonded_neighbours_Å": {"Al32": "F117 1.64, F90 1.76, F87 1.79, F86 1.81, F102 1.83"}, "bonds_that_tie_it_to_the_surface_Å": {"Al32": [1.76, 1.79, 1.81, 1.83]}, "bader_charges_e": {"Al32": 2.65}, "gap_eV": {"r²SCAN+rVV10": 7.12, "HSE06-D3(BJ)": 8.54}, "band_edges_from_the_vacuum_eV": {"r²SCAN+rVV10": {"highest_filled": -10.54, "lowest_empty": -3.43}, "HSE06-D3(BJ)": {"highest_filled": -11.74, "lowest_empty": -3.2}}, "dipole_e_Å": 0.0, "positions_Å": "Al32 2.21 5.83 14.37; F86 1.20 7.26 14.83; F87 0.74 5.15 13.60; F90 2.78 6.72 12.96; F102 3.07 4.34 13.75; F117 3.17 5.92 15.69"}, {"state": "the surface with 1 PMe₃ on its Al atom", "formula": "Al₃₂PC₃H₉F₉₆", "other_starts_relaxed_by_dft_lie_higher_by_eV": [0.11, 0.33], "bonded_neighbours_Å": {"Al32": "F117 1.69, F102 1.85, F86 1.86, F90 1.88, F87 1.90, P129 2.49"}, "bonds_that_tie_it_to_the_surface_Å": {"Al32": [1.85, 1.86, 1.88, 1.9]}, "ligands'_bonds_to_metal_atoms_Å": ["PMe₃: P129–Al32 2.49"], "rise_from_its_starting_place_Å": 0.2, "bader_charges_e": {"Al32": 2.6, "P129": 1.55, "sum over the ligands": 0.13}, "gap_eV": {"r²SCAN+rVV10": 5.17, "HSE06-D3(BJ)": 6.01}, "band_edges_from_the_vacuum_eV": {"r²SCAN+rVV10": {"highest_filled": -7.4, "lowest_empty": -2.23}, "HSE06-D3(BJ)": {"highest_filled": -8.0, "lowest_empty": -1.99}}, "dipole_e_Å": 0.92, "positions_Å": "Al32 2.24 5.82 14.57; F86 1.28 7.39 14.86; F87 0.75 5.22 13.57; F90 2.73 6.63 12.95; F102 3.01 4.25 13.95; F117 3.68 6.34 15.28; P129 1.28 5.21 16.79; C130 -0.44 5.74 17.02; C131 1.35 3.60 17.62; C132 2.22 6.30 17.91; H133 -1.10 5.05 16.49; H134 -0.58 6.76 16.66; H135 -0.69 5.70 18.08; H136 0.81 3.68 18.57; H137 2.38 3.32 17.80; H138 0.87 2.84 17.01; H139 1.83 6.21 18.93; H140 2.13 7.33 17.58; H141 3.27 6.02 17.88"}, {"state": "PMe₃", "formula": "PC₃H₉", "bader_charges_e": {"P1": 1.6}}, {"state": "the surface without its Al atom and 3 F", "formula": "Al₃₁F₉₃", "other_starts_relaxed_by_dft_lie_higher_by_eV": [0.06, 0.1, 0.26, 0.53], "bonded_neighbours_Å": {"F113": "Al21 1.68", "F85": "Al16 1.67", "Al21": "F113 1.68, F88 1.82, F90 1.83, F87 1.83, F101 1.85, F89 1.87", "Al30": "F112 1.61, F73 1.71, F83 1.71, F108 1.75", "Al24": "F116 1.61, F106 1.71, F98 1.71, F104 1.71"}, "gap_eV": {"r²SCAN+rVV10": 6.67, "HSE06-D3(BJ)": 8.06}, "dipole_e_Å": 0.44, "positions_Å": "Al21 15.94 7.26 12.10; Al24 15.96 2.72 14.42; Al30 12.26 8.63 14.19; F85 12.39 5.20 13.55; F113 14.55 6.82 12.94"}, {"state": "AlF₃(PMe₃)", "formula": "AlPC₃H₉F₃", "bonded_neighbours_Å": {"Al1": "F3 1.66, F4 1.66, F2 1.66, P5 2.42"}, "bader_charges_e": {"Al1": 2.56, "F2": -0.89, "F3": -0.89, "F4": -0.89, "P5": 1.58}, "homo_lumo_gap_eV": {"r²SCAN+rVV10": 7.04, "HSE06-D3(BJ)": 7.3}, "positions_Å": "Al1 8.47 10.64 9.59; F2 6.98 10.59 10.33; F3 8.64 11.78 8.39; F4 9.78 10.44 10.59; P5 8.47 8.58 8.34; C6 7.20 8.53 7.04; C7 8.15 7.12 9.37; C8 10.03 8.24 7.49; H9 6.22 8.66 7.50; H10 7.23 7.59 6.49; H11 7.36 9.36 6.35; H12 8.15 6.21 8.77; H13 7.19 7.23 9.86; H14 8.92 7.05 10.13; H15 10.84 8.20 8.22; H16 9.99 7.30 6.94; H17 10.25 9.06 6.80"}, {"state": "AlF₃", "formula": "AlF₃", "bonded_neighbours_Å": {"Al1": "F4 1.63, F3 1.63, F2 1.63"}, "bader_charges_e": {"Al1": 2.6, "F4": -0.87}}, {"state": "the surface without its Al atom and 3 F, with its other metal atoms free to change sites", "formula": "Al₃₁F₉₃", "other_starts_relaxed_by_dft_lie_higher_by_eV": [0.0, 0.1], "bonded_neighbours_Å": {"F88": "Al30 1.76, Al21 1.79", "F85": "Al16 1.80, Al30 1.84", "Al30": "F113 1.63, F88 1.76, F73 1.78, F85 1.84, F83 1.87", "F100": "Al24 1.64", "Al27": "F111 1.62, F108 1.68, F109 1.72, F107 1.72"}, "gap_eV": {"r²SCAN+rVV10": 6.77, "HSE06-D3(BJ)": 8.18}, "dipole_e_Å": 0.13}]}, "run_times": ["r²SCAN+rVV10 relaxation in our DFT code, with the learned potential PET-MAD choosing the steps, 12 runs (124 to 141 atoms): 43 to 168 s each on 16 vCPUs (AMD EPYC, Intel Xeon).", "r²SCAN+rVV10 single point in our DFT code, with a search for lower electronic states, 16 runs (124 to 141 atoms): 50 to 417 s each on 16 vCPUs (AMD EPYC, Intel Xeon, Intel Xeon 6975P-C).", "search for low forms with the learned potential PET-MAD and D3(BJ), 5 runs (124 to 141 atoms): 1,479 to 3,736 s each on 16 vCPUs (AMD EPYC, Intel Xeon).", "search for low forms with the learned potential PET-MAD and D3(BJ) (128 atoms): 2,065 s on 32 vCPUs (Intel Xeon).", "rev-vdW-DF2 single point in our DFT code, with a search for lower electronic states, 4 runs (124 to 141 atoms): 34 to 173 s each on 16 vCPUs (AMD EPYC, Intel Xeon).", "RPBE single point in our DFT code, with a search for lower electronic states, 4 runs (124 to 141 atoms): 24 to 78 s each on 16 vCPUs (AMD EPYC, Intel Xeon).", "HSE06-D3(BJ) single point in our DFT code, with a search for lower electronic states, 3 runs (124 to 128 atoms): 11 s each on one H200.", "ωB97M-V single point in our DFT code, with a search for lower electronic states, 3 runs (124 to 128 atoms): 23 to 42 s each on one H200.", "HSE06-D3(BJ) single point in our DFT code, with a search for lower electronic states (141 atoms): 16 s on one H100.", "ωB97M-V single point in our DFT code, with a search for lower electronic states (141 atoms): 30 s on one H100.", "search for a molecule's low forms with the learned potential OrbMol-v2, 3 runs (4 to 17 atoms): 17 to 47 s each on 8 vCPUs (AMD EPYC).", "r²SCAN+rVV10 relaxation of a molecule in our DFT code, with the learned potential OrbMol-v2 choosing the steps, 3 runs (4 to 17 atoms): 13 to 58 s each on 16 vCPUs (AMD EPYC).", "r²SCAN+rVV10 single point of a molecule in our DFT code, with a search for lower electronic states, 6 runs (4 to 17 atoms): 29 to 82 s each on 8 vCPUs (AMD EPYC, Intel Xeon).", "rev-vdW-DF2 single point of a molecule in our DFT code, with a search for lower electronic states, 3 runs (4 to 17 atoms): 18 to 78 s each on 8 vCPUs (AMD EPYC).", "RPBE single point of a molecule in our DFT code, with a search for lower electronic states, 3 runs (4 to 17 atoms): 10 to 36 s each on 8 vCPUs (AMD EPYC).", "HSE06-D3(BJ) single point of a molecule in our DFT code, with a search for lower electronic states, 2 runs (4 to 13 atoms): 20 to 32 s each on 8 vCPUs (AMD EPYC).", "ωB97M-V single point of a molecule in our DFT code, with a search for lower electronic states, 2 runs (4 to 13 atoms): 63 to 83 s each on 8 vCPUs (AMD EPYC).", "HSE06-D3(BJ) single point of a molecule in our DFT code, with a search for lower electronic states (17 atoms): 13 s on one H200.", "ωB97M-V single point of a molecule in our DFT code, with a search for lower electronic states (17 atoms): 24 s on one H200.", "r²SCAN+rVV10 single point of the bulk crystal in our DFT code, with a search for lower electronic states (8 atoms): 4 s on 16 vCPUs (AMD EPYC).", "rev-vdW-DF2 single point of the bulk crystal in our DFT code, with a search for lower electronic states (8 atoms): 4 s on 16 vCPUs (AMD EPYC).", "RPBE single point of the bulk crystal in our DFT code, with a search for lower electronic states (8 atoms): 3 s on 16 vCPUs (AMD EPYC).", "HSE06-D3(BJ) single point of the bulk crystal in our DFT code, with a search for lower electronic states (8 atoms): 42 s on 16 vCPUs (AMD EPYC).", "ωB97M-V single point of the bulk crystal in our DFT code, with a search for lower electronic states (8 atoms): 23 s on one H200."]}